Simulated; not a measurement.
{"formula": "Mg3CdTe4", "space_group": "P-43m", "property": "a dopant's or impurity's charge states, levels and formation energy", "of": {"defect": "Mn on Mg's site"}, "series": ["Guests on Mg's site in Mg3CdTe4 (P-43m)", "Mn on Mg's site in different crystals"], "results": {"r²SCAN+rVV10": {"method": {"name": "r²SCAN+rVV10 supercell at one k-point, searched from several starting structures in PBEsol, corrected for its size, and set against HSE06's band edges", "program": "VASP 6.6.1 for the supercells and the alignment of the band edges, and our DFT code for the host's permittivities, gap in HSE06 and competing phases, with our own scripts for the search, the relaxations and the size correction", "known_error": "As it's run here, against 45 measured levels of 3d metals on a site (19 in Si or Ge), this method was 0.21 eV off on average, or 17% of the gap (101% at worst), and mostly too high, where guessing mid-gap is 24% off. Any that it didn't find in the gap (8) count as at its edge. That missed our pass mark, since it often mistook the change from one guest to another. As it's run here, 30 levels of 3d metals were 0.19 eV from measured ones on average, or 22% of their mean depth, and mostly too high. Any that it didn't find in the gap (1) count as at its edge. The tests of the method as it's run here weren't blind: the calculation, and our rules for which values count, were refined after results on those cases had been seen, though nothing was fitted to them. With earlier builds and no larger supercell, a blind test passed our mark on 28 levels of Ti to Cu, nearly all in tetrahedral semiconductors, whose depths were 0.18 eV from measured ones on average (21% of the mean depth), though both in gaps of over 3.5 eV were 0.8 eV too high. Formation energies were checked only for 8 interstitial 3d metals in Si, and were 0.43 eV (16%) from measured ones on average, and mostly too low.", "formation_energies": "They are VASP's, all lowered by 0.01 eV, which is our DFT code's difference from it on single points at a charge of 0, each with its own elements. That is because VASP's PAW files here are lighter."}, "values": {"host_band_gap_in_HSE06_eV": 2.75, "stable_charges": [1, 0], "further_charges_may_be_stable": true, "transition_levels": [{"charges": "+1/0", "above_valence_band_eV": 0.07, "below_conduction_band_eV": 2.69}], "formation_energy_with_fermi_level_at_valence_band_top_eV": {"+2": 0.61, "+1": 0.03, "0": 0.1, "-1": 3.44}, "formation_energy_with_fermi_level_in_mid_gap_eV": 0.1, "growth_for_these_energies": {"favours_the_defect": "most", "chemical_potentials_from_elements_at_0_K_eV": {"Mn": -1.17, "Mg": -1.96}, "in_equilibrium_with": ["solid MnTe from our own calculations", "solid MgTe from the Materials Project"]}, "unpaired_electrons": {"+1": 4, "0": 5}}, "bader_charges": {"method": "Bader's partition of r²SCAN+rVV10's density in our DFT code, on VASP's structures and spins, in units of e. They are usually much smaller than formal charges.", "by_the_cell's_charge": {"+1": {"guest": 0.99, "atom_that_it_replaces": 1.6, "nearest_neighbours": [{"element": "Te", "count": 4, "mean_charge": -1.09, "in_the_perfect_crystal": -1.36}]}, "0": {"guest": 1.0, "atom_that_it_replaces": 1.6, "nearest_neighbours": [{"element": "Te", "count": 4, "mean_charge": -1.21, "in_the_perfect_crystal": -1.36}]}}}, "second_code": {"method": "Our DFT code repeated the stable states in r²SCAN+rVV10 as single points on VASP's structures and spins, with its own PAW files and its own energies of the elements. It then searched each for a lower electronic state, with the spin free and the atoms held. The structures, the band edges, any change in a larger supercell and any hydrogen-like estimate are taken from the first calculation, so those aren't checked.", "levels_above_valence_band": {"(+1/0)": {"VASP_eV": 0.07, "dft_eV": 0.07, "difference_as_percent_of_the_gap": 0.1}}, "formation_energy_from_the_elements_in_mid_gap": {"VASP_eV": 0.91, "dft_eV": 0.9, "difference_as_percent": -0.9}, "search_by_charge": {"+1": "It found no state more than 0.05 eV lower.", "0": "It found no state more than 0.05 eV lower."}}}, "HSE06": {"method": {"name": "HSE06 supercell at one k-point, with the atoms relaxed from where r²SCAN+rVV10 left them after a search in PBEsol, and corrected for its size", "program": "Our DFT code, after the semilocal runs in VASP 6.6.1, with our own scripts for the search, the relaxations and the size correction", "known_error": "As it's run here, against 45 measured levels of 3d metals on a site (19 in Si or Ge), this method was 0.18 eV off on average, or 16% of the gap (101% at worst), where guessing mid-gap is 24% off. Any that it didn't find in the gap (7) count as at its edge. That missed our pass mark, since it often mistook the change from one guest to another. As it's run here, 30 levels of 3d metals were 0.18 eV from measured ones on average, or 21% of their mean depth. Any that it didn't find in the gap (5) count as at its edge. The tests of the method as it's run here weren't blind: the calculation, and our rules for which values count, were refined after results on those cases had been seen, though nothing was fitted to them."}, "values": {"host_band_gap_eV": 2.75, "stable_charges": [0], "transition_levels": []}}, "DD-RSH-CAM": {"method": {"name": "DD-RSH-CAM supercell at one k-point, with the atoms relaxed from where r²SCAN+rVV10 left them after a search in PBEsol, and corrected for its size", "program": "Our DFT code, after the semilocal runs in VASP 6.6.1, with our own scripts for the search, the relaxations and the size correction", "known_error": "As it's run here, against 42 measured levels of 3d metals on a site (19 in Si or Ge), this method was 0.23 eV off on average, or 19% of the gap (89% at worst), where guessing mid-gap is 24% off. Any that it didn't find in the gap (7) count as at its edge. That missed our pass mark, since it often mistook the change from one guest to another. It gave no value for 3 more. As it's run here, 27 levels of 3d metals were 0.44 eV from measured ones on average, or 51% of their mean depth. We count that as a miss. Any that it didn't find in the gap (7) count as at its edge. It gave no value for 3 more, which may be the harder ones. The tests of the method as it's run here weren't blind: the calculation, and our rules for which values count, were refined after results on those cases had been seen, though nothing was fitted to them."}, "values": {"host_band_gap_eV": 3.35, "stable_charges": [0], "transition_levels": []}}}, "agreement": "The functionals r²SCAN+rVV10, HSE06 and DD-RSH-CAM disagree on whether this defect can turn positive (a donor level): in r²SCAN+rVV10 it is stable at a charge of +1 and 0; in HSE06 and DD-RSH-CAM at 0. A level counts here however deep it is, and needn't dope the crystal. Further charges may be stable in r²SCAN+rVV10. No level has a value in two of them. These results aren't independent: the hybrids start from r²SCAN+rVV10's structures and spins, or from each other's, and try no other charge, and r²SCAN+rVV10 takes HSE06's band edges.", "formation_energy_from_the_elements_in_mid_gap": {"about": "The guest comes from its element at 0 K, and any atom that it replaces returns to its own, so no compound limits their chemical potentials. The Fermi level is in the middle of HSE06's gap, and each method has its own lowest charge there. The elements have r²SCAN's structures and magnetic orders in each method, but for weak moments and moves worth under 0.05 eV, and any change that r²SCAN found in a larger supercell is added in each. Unless it's noted otherwise, the r²SCAN and rev-vdW-DF2 values are VASP's, shifted by our DFT code's difference from it on single points in r²SCAN. The HSE06 value comes from the same code and supercells as its levels, with no dispersion forces. The rev-vdW-DF2 value comes from single points in VASP on r²SCAN's structures and spins, at each charge within 0.5 eV of the lowest in r²SCAN. HSE06's and rev-vdW-DF2's formation energies haven't been checked against measurements. HSE06's value rests on elemental Mn, and a hybrid is poorly suited to a magnetic metal.", "r²SCAN+rVV10": {"program": "VASP, shifted towards our DFT code", "charge": 0, "energy_eV": 0.9}, "HSE06": {"program": "our DFT code", "charge": 0, "energy_eV": 0.08, "by_charge_with_fermi_level_at_valence_band_top_eV": {"0": 0.08}}, "rev-vdW-DF2": {"program": "VASP, shifted towards our DFT code", "charge": 0, "energy_eV": 1.57}, "agreement": {"on_the_sign": "too near zero to tell", "spread_eV": 1.49, "spread_as_percent_of_the_mean_size": 175}}, "explaining_quantities": {"about": "These are for the first supercell, and the charges that came out stable, except those whose energy is only an estimate. Each functional relaxes from the last one's structure, and stops once it's predicted to gain under 8 meV more (16 in r²SCAN, after its first step), so distances may be a few hundredths of an Å off its own minimum, or still the last one's. One k-point can split bonds that should be equal, by as much as 6% for a soft centre in a narrow gap, and so a splitting of that size doesn't show a real distortion. A guest's move off its site may be false too. Orbitals are Kohn–Sham ones at the supercell's one k-point, which misses the band edges, and count from that functional's own valence-band top with no correction for the cell's charge, so they aren't transition levels. The nearest atoms needn't all be bonded.", "host_band_edges_on_r²SCAN+rVV10's_structure_with_the_mean_potentials_aligned": {"r²SCAN+rVV10": {"valence_band_top_eV": 0.0, "conduction_band_bottom_eV": 2.4}, "HSE06": {"valence_band_top_eV": -0.29, "conduction_band_bottom_eV": 2.46}}, "host_static_permittivity_in_r²SCAN_principal_values": [7.9, 7.9, 7.9], "r²SCAN+rVV10": {"moments_and_shares": "within VASP's atomic spheres", "nearest_atoms_of_the_replaced_atom_Å": {"Te": [2.79, 2.78, 2.79, 2.79]}, "by_charge": {"+1": {"nearest_atoms_Å": {"Te": [2.69, 2.69, 2.7, 2.7]}, "guest_off_its_site_Å": 0.01, "largest_move_of_a_host_atom_Å": 0.15, "the_cell's_moment_μB": 4, "moment_on_the_guest_μB": 4.18, "highest_filled_orbital": {"eV": -0.2, "percent_on_the_guest": 12}, "lowest_empty_orbital": {"eV": -0.04, "percent_on_the_guest": 24}}, "0": {"nearest_atoms_Å": {"Te": [2.74, 2.74, 2.75, 2.75]}, "guest_off_its_site_Å": 0.0, "largest_move_of_a_host_atom_Å": 0.04, "the_cell's_moment_μB": 5, "moment_on_the_guest_μB": 4.4, "highest_filled_orbital": {"eV": -0.07, "percent_on_the_guest": 22}, "lowest_empty_orbital": {"eV": 2.75, "percent_on_the_guest": 81}}}}, "HSE06": {"moments_and_shares": "Hirshfeld's and Voronoi's, in our DFT code", "nearest_atoms_of_the_replaced_atom_Å": {"Te": [2.79, 2.78, 2.79, 2.79]}, "by_charge": {"0": {"no_atom_moved_in_this_functional": true, "nearest_atoms_Å": {"Te": [2.74, 2.74, 2.75, 2.75]}, "guest_off_its_site_Å": 0.0, "largest_move_of_a_host_atom_Å": 0.04, "the_cell's_moment_μB": 5, "moment_on_the_guest_μB": 4.64, "highest_filled_orbital": {"eV": -0.18, "percent_on_the_guest": 7}, "lowest_empty_orbital": {"eV": 3.51, "percent_on_the_guest": 18}}}}, "DD-RSH-CAM": {"moments_and_shares": "Hirshfeld's and Voronoi's, in our DFT code", "nearest_atoms_of_the_replaced_atom_Å": {"Te": [2.78, 2.78, 2.78, 2.78]}, "by_charge": {"0": {"nearest_atoms_Å": {"Te": [2.81, 2.81, 2.81, 2.81]}, "guest_off_its_site_Å": 0.0, "largest_move_of_a_host_atom_Å": 0.03, "the_cell's_moment_μB": 5, "moment_on_the_guest_μB": 4.81, "highest_filled_orbital": {"eV": -0.24, "percent_on_the_guest": 3}, "lowest_empty_orbital": {"eV": 4.23, "percent_on_the_guest": 3}}}}}, "structure": {"host": {"relaxed_in": "r²SCAN+rVV10", "relaxed_by": "our DFT code", "cell": {"a": 6.458}, "sites": [["Mg", "3c", 0, 0.5, 0.5], ["Cd", "1a", 0, 0, 0], ["Te", "4e", 0.2529, 0.2529, 0.2529]], "starting_structure": "an ordered model of a disordered alloy, made by putting other elements into a structure from the Materials Project or the Crystallography Open Database and relaxing it with the learned potential PET-OMat"}, "defect_in_r²SCAN+rVV10": {"supercell_vectors_Å": [[6.458, -6.458, 6.458], [6.458, -6.458, -6.458], [6.458, 12.917, 0.0]], "the_16_nearest_atoms_from_the_guest_by_charge_Å": {"+1": [["Te", 1.61, 1.59, 1.47], ["Te", 1.61, -1.6, -1.46], ["Te", -1.62, -1.57, 1.47], ["Te", -1.62, 1.6, -1.44], ["Mg", 3.22, 0.03, -3.14], ["Mg", -3.23, -0.03, -3.14], ["Cd", 0.06, 3.21, -3.17], ["Mg", 3.23, -0.03, 3.16], ["Cd", -0.07, -3.22, -3.17], ["Cd", 0.01, -3.23, 3.17], ["Cd", -0.03, 3.24, 3.17], ["Mg", -3.25, 0.03, 3.16], ["Mg", 3.29, 3.28, -0.04], ["Mg", -3.3, -3.27, -0.04], ["Mg", 3.29, -3.3, 0.03], ["Mg", -3.31, 3.31, 0.04]], "0": [["Te", 1.61, -1.58, -1.57], ["Te", 1.61, 1.57, 1.58], ["Te", -1.62, 1.57, -1.57], ["Te", -1.61, -1.57, 1.57], ["Mg", 3.22, 3.21, 0.0], ["Cd", -0.01, 3.21, 3.22], ["Mg", 3.22, 0.0, -3.22], ["Cd", 0.0, 3.21, -3.22], ["Mg", 3.22, -0.01, 3.22], ["Mg", -3.23, -0.01, -3.22], ["Mg", 3.22, -3.23, 0.01], ["Cd", 0.0, -3.23, 3.21], ["Mg", -3.23, 0.0, 3.22], ["Cd", 0.0, -3.23, -3.22], ["Mg", -3.22, -3.22, 0.0], ["Mg", -3.23, 3.22, 0.0]]}}}, "notes": {"on all the methods": ["Charges from +3 to −3 were calculated, in a supercell of 48 atoms whose images lie 11.2 Å apart. There, at one mean-value k-point, away from Γ, VASP relaxed 45 defect structures with PBEsol, and then, with r²SCAN+rVV10, the best at each charge that the defect held. A relaxation stops, often at its first step in the second functional, once it is predicted to gain under 4 meV more in the first or 8 meV in the second (16 after its first step), and that gain is counted. One that runs out of steps may have up to 50 meV left. The size correction (after Kumagai and Oba) uses a static permittivity of 7.9. Of the structures in PBEsol, 8 began from random distortions, at charges of +1 and 0. Where PBEsol left other forms near the best there, the lowest few were relaxed in r²SCAN+rVV10 too. That stage found no clearly lower state that is counted.", "With r²SCAN+rVV10, VASP also ran the states that are stable or nearly so in a larger supercell, of 96 atoms whose images lie 15.8 Å apart, but at a charge of +1, a carrier that was held in the first cell didn't stay localised there by our test, which can be too strict. So they all keep the first cell's energies, of which that state's is less sure than usual.", "Only the nearest neighbours are listed, so longer bonds may be left out.", "Every value leaves out spin–orbit coupling, which in r²SCAN+rVV10 narrows the host's gap by 0.26 eV (11%).", "The host was relaxed with its symmetry kept. On a coarser k-mesh that both codes took, VASP's gap with the supercell's PAW files differs from our DFT code's in HSE06 by −0.081 eV (−3.0%), and in DD-RSH-CAM by −0.085 eV (−2.5%). The conduction-band bottom is set by our DFT code's gap, so depths below it from VASP's cells would change by as much against VASP's own.", "DD-RSH-CAM's share of exact exchange comes from the electronic permittivity in r²SCAN, and wasn't made self-consistent. Fitted to the screening in the random-phase approximation on r²SCAN's bands, its inverse range is 1.11 Å⁻¹.", "The search can still miss a lower structure. In 91 settled defects of a random sample, twelve further random starting structures at each charge that they held lowered the least energy at some Fermi level by over 0.1 eV in 11, in r²SCAN's first supercell. The median of those falls was 0.4 eV (17% of the gap), and the largest 1.9 eV. Counting unstable charges too, 27 of 424 states fell by over 0.1 eV. This record's values include no such further random structures.", "To scale any error here, 0.1 eV is 3.6% of this crystal's gap in HSE06. The tests and other runs of ours that the methods' notes cite mostly used earlier builds of the programs."], "on r²SCAN+rVV10": ["Aligned by the mean electrostatic potential, HSE06's valence-band top lies 0.29 eV below r²SCAN+rVV10's, and its conduction-band bottom 0.06 eV above r²SCAN+rVV10's, whose gap is 2.40 eV with the supercell's settings. Unless it is said below, a deep level stays put while those edges move, so its depth changes by that edge's shift.", "At a charge of +1, with four unpaired electrons and 91% of the atoms' spin on one Mn, it has 4 Te at 2.70 Å, where Mg had 4 Te at 2.79 Å. At a charge of 0, with five unpaired electrons and 98% of the atoms' spin on one Mn, it has 4 Te at 2.75 Å, where Mg had 4 Te at 2.79 Å.", "These energies put the crystal 1 meV per atom above its competing phases of other formulas, which is within the functional's error, so it is taken as level with them, which narrows the chemical potentials' range or fixes them.", "Where Mn has a partly filled d or f shell, its levels are less sure, since r²SCAN misplaces such a shell. At a charge of +3 a state with four unpaired electrons lay lowest in PBEsol, but had some of its charge in a band. So the one that was kept, with two unpaired electrons, may be an excited state, and that charge more stable than it seems.", "With the Fermi level at the valence-band top, the formation energy is 1.50 eV at a charge of +3 and 7.27 eV at −2. By these runs those charges are never stable, and in a larger cell the defect may not keep them.", "At a charge of +2, where it isn't stable, the last carriers may be the band's own, which only so small a cell holds near the defect. The level (+1/0) lies inside r²SCAN's own valence band, and would leave the gap if it moved with that edge to HSE06's. The level (+1/0) lies so near the valence-band top that the charge +1 may not be stable. HSE06 often makes so wide a gap too narrow, by a few tenths of an eV or, in the widest, by over 2 eV, so levels may lie further from one edge or both than is given, and one just inside the true gap may be missed. The edges' error also passes into the formation energies of charged states, and of those with a shallow or localised carrier.", "The chemical potentials rest on energies at 0 K in r²SCAN+rVV10, by our DFT code, of the elements, the host and any competing phases, each relaxed within its symmetry and searched for lower magnetic states in small cells. Those phases were picked from lists of known and predicted crystals by earlier calculations and learned potentials' estimates, so one may have been missed. Unmeasured cells that seem to be only the host with a little of the guest weren't counted.", "The formation energy depends only on the difference between the two chemical potentials, and other pairs may give the same."], "on HSE06": ["Our DFT code then relaxed the perfect cell and seven of the defect's structures in HSE06, on the same lattice but without dispersion forces. The perfect cell's atoms hardly moved. The valence-band top and the gap of 2.75 eV are HSE06's by our DFT code for the crystal's own cell, whose atoms were relaxed likewise, but on a k-mesh and with its symmetry kept. That hardly changed the gap.", "At each structure's end our DFT code searched for a lower electronic state, with the net spin free. The atoms were held in that search, so it can miss a state that is lower only once they have moved. For the states that count it found none more than 0.03 eV lower.", "The defect is neutral at every Fermi level, with no level found in the gap. No positive state was found to be stable in the gap (though the crossing (+1/0) lies only 0.23 eV inside the valence band). No negative state was found to be stable in the gap.", "Counting from the valence-band top, the study from r²SCAN+rVV10's energies, in the same gap, has (+1/0) at 0.07 eV.", "At a charge of 0, with five unpaired electrons and 93% of the atoms' spin on one Mn, it has 4 Te at 2.75 Å, where Mg had 4 Te at 2.79 Å.", "In HSE06 some of the charge is in a band at a charge of +3 and −2, so those are left out.", "The defect's own relaxation in HSE06 gained 0.04 eV at +2, 0.02 eV at +1, 0.00 eV at 0 and 0.01 eV at −1.", "Where Mn has a partly filled d or f shell, its levels are less sure, since its starting structures and spins come from semilocal functionals, and a hybrid too can misplace such a shell.", "HSE06 often makes so wide a gap too narrow, by a few tenths of an eV or, in the widest, by over 2 eV, so levels may lie further from one edge or both than is given, and one just inside the true gap may be missed."], "on DD-RSH-CAM": ["Our DFT code then relaxed the perfect cell and seven of the defect's structures in DD-RSH-CAM, on the same lattice but without dispersion forces. The perfect cell's atoms moved by up to 0.01 Å, which gained 0.00 eV, and the defect's structures were given the same moves beforehand. The valence-band top and the gap of 3.36 eV are DD-RSH-CAM's by our DFT code for the crystal's own cell, whose atoms were relaxed likewise, but on a k-mesh and with its symmetry kept. That narrowed the gap by 0.01 eV. DD-RSH-CAM's share of exact exchange falls from 100% at short range to 18% at long range, which is the inverse of the crystal's electronic permittivity, and is half way between at 0.4 Å.", "At each structure's end our DFT code searched for a lower electronic state, with the net spin free. The atoms were held in that search, so it can miss a state that is lower only once they have moved. For the states that count it found none more than 0.03 eV lower.", "The defect is neutral at every Fermi level, with no level found in the gap. No positive state was found to be stable in the gap (though the crossing (+1/0) lies only 0.12 eV inside the valence band). No negative state was found to be stable in the gap.", "Counting from the valence-band top, the study from r²SCAN+rVV10's energies, in HSE06's gap of 2.8 eV, has (+1/0) at 0.07 eV. That puts (+1/0) 2.69 eV below HSE06's conduction-band bottom.", "At a charge of 0, with five unpaired electrons and 96% of the atoms' spin on one Mn, it has 4 Te at 2.81 Å, where Mg had 4 Te at 2.78 Å.", "In DD-RSH-CAM some of the charge is in a band at a charge of +3, −1 and −2, so those are left out.", "The defect's own relaxation in DD-RSH-CAM gained 0.20 eV at +2, 0.11 eV at +1 and 0.03 eV at 0.", "Where Mn has a partly filled d or f shell, its levels are less sure, since its starting structures and spins come from semilocal functionals, and a hybrid too can misplace such a shell."]}, "run_times": ["HSE06 single point, with a search for lower states, in our DFT code (48 atoms): 19 s on one H200.", "HSE06 relaxation, with a search for lower states, in our DFT code (48 atoms): 11 s on one H200.", "HSE06 band edges of the host in our DFT code, 2 runs (8 atoms): 7 to 15 s each on 16 vCPUs (AMD EPYC).", "HSE06 relaxation of the host's own cell in our DFT code (8 atoms): 12 s on 8 vCPUs (Intel Xeon).", "HSE06 relaxation, with a search for lower states, in our DFT code, 7 runs (48 atoms): 737 to 1,505 s each on 8 vCPUs (AMD EPYC, Intel Xeon).", "DD-RSH-CAM single point, with a search for lower states, in our DFT code (48 atoms): 22 s on one H200.", "DD-RSH-CAM relaxation, with a search for lower states, in our DFT code (48 atoms): 21 s on one H200.", "DD-RSH-CAM band edges of the host in our DFT code, 2 runs (8 atoms): 10 to 39 s each on 16 vCPUs (AMD EPYC, Intel Xeon).", "DD-RSH-CAM relaxation of the host's own cell in our DFT code (8 atoms): 51 s on 8 vCPUs (Intel Xeon).", "DD-RSH-CAM relaxation, with a search for lower states, in our DFT code, 7 runs (48 atoms): 1,128 to 2,134 s each on 8 vCPUs (AMD EPYC, Intel Xeon).", "HSE06 single point of a reference in our DFT code, 2 runs (2 to 29 atoms): 19 to 716 s each on 8 vCPUs (AMD EPYC).", "r²SCAN+rVV10 single point, with a search for lower states, in our DFT code, 3 runs (48 atoms): 52 to 332 s each on 8 vCPUs (AMD EPYC, Intel Xeon).", "r²SCAN+rVV10 single point of a reference in our DFT code, 2 runs (2 to 29 atoms): 14 to 79 s each on 8 vCPUs (AMD EPYC, Intel Xeon)."]}